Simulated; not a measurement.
{"formula": "SrLaCuGaO5", "space_group": "Cc", "property": "a calculation that gave no result", "of": {"calculation": "magnetocrystalline anisotropy", "settings": {"functional": "r2SCAN", "self-consistent": false}}, "method": {"name": "magnetocrystalline anisotropy, for the crystal as relaxed in r²SCAN+U (U = 3 eV on Cu)", "program": "dft"}, "notes": ["The remaining notes are on the crystal's structure and ground state.", "In our tests on ten oxides and oxychlorides of divalent Cu, the gap in r²SCAN with a U missed measured ones by 0.4 eV on average, and was from 1.0 too narrow to 0.4 too wide.", "r²SCAN+U can choose the wrong magnetic order, or give one to a crystal that really has none."], "structure": {"cell": {"a": 17.327, "b": 5.557, "c": 5.352, "beta": 107.68}, "sites": [["Sr", "4a", 0, 0.2343, 0], ["La", "4a", 0.2144, 0.267, 0.2107], ["Cu", "4a", 0.1062, 0.2482, 0.6058], ["Ga", "4a", 0.3614, 0.1829, 0.822], ["O", "4a", 0.1111, 0.4947, 0.3562], ["O", "4a", 0.1222, 0.001, 0.8731], ["O", "4a", 0.2633, 0.318, 0.7993], ["O", "4a", 0.3544, 0.1266, 0.4642], ["O", "4a", 0.4621, 0.2948, 0.9829]], "relaxed_in": "r²SCAN+U (U = 3 eV on Cu)", "starting_structure": "a calculated one from the Materials Project"}, "ground_state": {"method": "r²SCAN+U", "program": "dft", "energy_above_hull_meV_per_atom": 3, "magnetic_order": "antiferromagnetic"}, "notes_on_the_results": {"notes": ["The anisotropy is not settled, since second variation couldn't be solved, and self-consistent runs alone aren't made for an order of so low a symmetry. The finest k-mesh has 64 points, with a smearing of 0.05 eV."]}, "run_times": {"this_calculation": ["r²SCAN single point with force-theorem magnetic anisotropy, stopped by an error (18 atoms, 42 k-points, spin-polarised): 65 s on 16 vCPUs (AMD EPYC).", "r²SCAN single point, 2 runs (18 atoms, spin-polarised): 39 s (42 k-points) and 48 s (64 k-points) on 16 vCPUs (AMD EPYC).", "pymatgen, Ewald sums of magnetic dipoles: 1 s on 4 vCPUs (AMD EPYC).", "Together these used 41 vCPU-minutes."]}}